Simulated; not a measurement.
{"series": "Core levels of the products of the adsorption of the methylaluminium chlorides on Si(100)-(2×1), with one Br on each dimer atom", "what_changes": "the number of Cl", "about": "These values are gathered from the members' own records, and the series may have further members that aren't given here. A pair of members is compared in the methods that have both. The methods disagree on it if two put it in opposite orders, each by more than any stated margin, and it's otherwise too close to tell if one is within that margin. Signs are counted likewise. A percentage is null where the mean size is within the margin. Agreement between methods doesn't show that they're right.", "quantities": [{"quantity": "Al 2p3/2 binding energy from the clean face's vacuum level, in eV", "methods_and_checks": ["Plane-wave PAW DFT in VASP 6.6.1, as the difference of total energies with and without a core hole, corrected on a surface for the hole's periodic images. Each functional takes the same structure, which r²SCAN+rVV10 in our DFT code relaxed, mostly from a learned potential's proposal. Each element's binding energies are tied to one measured line, so the functionals' agreement on their size shows little, and it's their changes between members that test them. The runs have a frozen core, and on our test molecules r²SCAN's 2p shifts of Al, Si, P and S were on average 6 to 7% larger than all-electron PySCF's, by up to 0.6 eV, and some metals' were off by as large a share or more. A small shift whose initial- and final-state parts nearly cancel can be off by a larger one. A member with unlike atoms of an element gives the sort that its note names. Unless the quantity names an element, that atom can be of another element from one member to the next, as the one that binds comes first. Outside metals each face has its own zero, its vacuum level, so a change of binding energy between faces includes that of their potentials, and spectra wouldn't show it as it stands. Members can differ in their site and coverage, and their own records have the known errors."], "members": [{"member": "AlMe3", "note": "2p3/2 of Al in C2H6Al, bonded to 2 C, and to Br of the surface; its sort is unchecked against measurements", "r²SCAN": 79.18, "HSE06": 79.18, "PBEsol": 79.03}, {"member": "AlMe2Cl", "note": "2p3/2 of Al in CH3AlCl, bonded to C and Cl, and to Br of the surface; its sort is unchecked against measurements", "r²SCAN": 79.56, "HSE06": 79.57, "PBEsol": 79.35}], "agreement": {"margin": 0.1, "all methods": {"on_each_member's_sign": {"agree": 2, "disagree": 0}, "on_each_pair's_order": {"agree": 1, "disagree": 0}}, "HSE06 against r²SCAN": {"on_each_member's_sign": {"agree": 2, "disagree": 0}, "on_each_pair's_order": {"agree": 1, "disagree": 0}, "mean_difference": 0.005, "mean_absolute_difference_as_percent_of_the_mean_size": 0.0, "mean_absolute_difference_in_changes_between_members_as_percent_of_their_mean_size": 2.6}, "PBEsol against r²SCAN": {"on_each_member's_sign": {"agree": 2, "disagree": 0}, "on_each_pair's_order": {"agree": 1, "disagree": 0}, "mean_difference": -0.18, "mean_absolute_difference_as_percent_of_the_mean_size": 0.2, "mean_absolute_difference_in_changes_between_members_as_percent_of_their_mean_size": 15.8}}}, {"quantity": "shift of the named atom's line from the free molecule's, in eV", "methods_and_checks": ["Plane-wave PAW DFT in VASP 6.6.1, as the difference of total energies with and without a core hole, corrected on a surface for the hole's periodic images. Each functional takes the same structure, which r²SCAN+rVV10 in our DFT code relaxed, mostly from a learned potential's proposal. Each element's binding energies are tied to one measured line, so the functionals' agreement on their size shows little, and it's their changes between members that test them. The runs have a frozen core, and on our test molecules r²SCAN's 2p shifts of Al, Si, P and S were on average 6 to 7% larger than all-electron PySCF's, by up to 0.6 eV, and some metals' were off by as large a share or more. A small shift whose initial- and final-state parts nearly cancel can be off by a larger one. A member with unlike atoms of an element gives the sort that its note names. Unless the quantity names an element, that atom can be of another element from one member to the next, as the one that binds comes first. Outside metals each face has its own zero, its vacuum level, so a change of binding energy between faces includes that of their potentials, and spectra wouldn't show it as it stands. Members can differ in their site and coverage, and their own records have the known errors."], "members": [{"member": "AlMe3", "note": "2p3/2 of Al in C2H6Al, bonded to 2 C, and to Br of the surface; counted from free AlMe3's Al bonded to 3 C; its sort is unchecked against measurements", "r²SCAN": -0.16, "HSE06": -0.13, "PBEsol": -0.29}, {"member": "AlMe2Cl", "note": "2p3/2 of Al in CH3AlCl, bonded to C and Cl, and to Br of the surface; counted from free AlMe2Cl's Al bonded to 2 C and Cl; its sort is unchecked against measurements", "r²SCAN": -0.89, "HSE06": -0.86, "PBEsol": -1.02}], "agreement": {"margin": 0.1, "all methods": {"on_each_member's_sign": {"agree": 2, "disagree": 0}, "on_each_pair's_order": {"agree": 1, "disagree": 0}}, "HSE06 against r²SCAN": {"on_each_member's_sign": {"agree": 2, "disagree": 0}, "on_each_pair's_order": {"agree": 1, "disagree": 0}, "mean_difference": 0.03, "mean_absolute_difference_as_percent_of_the_mean_size": 5.7, "mean_absolute_difference_in_changes_between_members_as_percent_of_their_mean_size": 0.0}, "PBEsol against r²SCAN": {"on_each_member's_sign": {"agree": 2, "disagree": 0}, "on_each_pair's_order": {"agree": 1, "disagree": 0}, "mean_difference": -0.13, "mean_absolute_difference_as_percent_of_the_mean_size": 24.8, "mean_absolute_difference_in_changes_between_members_as_percent_of_their_mean_size": 0.0}}}, {"quantity": "C 1s binding energy from the clean face's vacuum level, in eV", "methods_and_checks": ["Plane-wave PAW DFT in VASP 6.6.1, as the difference of total energies with and without a core hole, corrected on a surface for the hole's periodic images. Each functional takes the same structure, which r²SCAN+rVV10 in our DFT code relaxed, mostly from a learned potential's proposal. Each element's binding energies are tied to one measured line, so the functionals' agreement on their size shows little, and it's their changes between members that test them. The runs have a frozen core, and on our test molecules r²SCAN's 2p shifts of Al, Si, P and S were on average 6 to 7% larger than all-electron PySCF's, by up to 0.6 eV, and some metals' were off by as large a share or more. A small shift whose initial- and final-state parts nearly cancel can be off by a larger one. A member with unlike atoms of an element gives the sort that its note names. Unless the quantity names an element, that atom can be of another element from one member to the next, as the one that binds comes first. Outside metals each face has its own zero, its vacuum level, so a change of binding energy between faces includes that of their potentials, and spectra wouldn't show it as it stands. Members can differ in their site and coverage, and their own records have the known errors."], "members": [{"member": "AlMe3", "note": "1s of C in CH3, bonded to 3 H, and to Si of the surface; its sort is unchecked against measurements", "r²SCAN": 289.04, "HSE06": 289.08, "PBEsol": 288.99}, {"member": "AlMe2Cl", "note": "1s of C in CH3, bonded to 3 H, and to Si of the surface; its sort is unchecked against measurements", "r²SCAN": 288.62, "HSE06": 288.67, "PBEsol": 288.61}], "agreement": {"margin": 0.1, "all methods": {"on_each_member's_sign": {"agree": 2, "disagree": 0}, "on_each_pair's_order": {"agree": 1, "disagree": 0}}, "HSE06 against r²SCAN": {"on_each_member's_sign": {"agree": 2, "disagree": 0}, "on_each_pair's_order": {"agree": 1, "disagree": 0}, "mean_difference": 0.045, "mean_absolute_difference_as_percent_of_the_mean_size": 0.0, "mean_absolute_difference_in_changes_between_members_as_percent_of_their_mean_size": 2.4}, "PBEsol against r²SCAN": {"on_each_member's_sign": {"agree": 2, "disagree": 0}, "on_each_pair's_order": {"agree": 1, "disagree": 0}, "mean_difference": -0.03, "mean_absolute_difference_as_percent_of_the_mean_size": 0.0, "mean_absolute_difference_in_changes_between_members_as_percent_of_their_mean_size": 9.5}}}, {"quantity": "shift from the substrate's own line, of a surface atom that the species has changed, in eV", "methods_and_checks": ["Plane-wave PAW DFT in VASP 6.6.1, as the difference of total energies with and without a core hole, corrected on a surface for the hole's periodic images. Each functional takes the same structure, which r²SCAN+rVV10 in our DFT code relaxed, mostly from a learned potential's proposal. Each element's binding energies are tied to one measured line, so the functionals' agreement on their size shows little, and it's their changes between members that test them. The runs have a frozen core, and on our test molecules r²SCAN's 2p shifts of Al, Si, P and S were on average 6 to 7% larger than all-electron PySCF's, by up to 0.6 eV, and some metals' were off by as large a share or more. A small shift whose initial- and final-state parts nearly cancel can be off by a larger one. A member with unlike atoms of an element gives the sort that its note names. Unless the quantity names an element, that atom can be of another element from one member to the next, as the one that binds comes first. Outside metals each face has its own zero, its vacuum level, so a change of binding energy between faces includes that of their potentials, and spectra wouldn't show it as it stands. Members can differ in their site and coverage, and their own records have the known errors."], "members": [{"member": "AlMe3", "note": "2p3/2 of surface Si bonded to 3 Si, and to C of the species; its sort is unchecked against measurements", "r²SCAN": 0.2, "HSE06": 0.19, "PBEsol": 0.16}, {"member": "AlMe2Cl", "note": "2p3/2 of surface Si bonded to 3 Si, and to C of the species; its sort is unchecked against measurements", "r²SCAN": 0.09, "HSE06": 0.07, "PBEsol": 0.06}], "agreement": {"margin": 0.1, "all methods": {"on_each_member's_sign": {"agree": 1, "disagree": 0, "too_close_to_tell": 1}, "on_each_pair's_order": {"agree": 0, "disagree": 0, "too_close_to_tell": 1}}, "HSE06 against r²SCAN": {"on_each_member's_sign": {"agree": 1, "disagree": 0, "too_close_to_tell": 1}, "on_each_pair's_order": {"agree": 1, "disagree": 0}, "mean_difference": -0.015, "mean_absolute_difference_as_percent_of_the_mean_size": 10.3, "mean_absolute_difference_in_changes_between_members_as_percent_of_their_mean_size": 9.1}, "PBEsol against r²SCAN": {"on_each_member's_sign": {"agree": 1, "disagree": 0, "too_close_to_tell": 1}, "on_each_pair's_order": {"agree": 0, "disagree": 0, "too_close_to_tell": 1}, "mean_difference": -0.035, "mean_absolute_difference_as_percent_of_the_mean_size": 24.1, "mean_absolute_difference_in_changes_between_members_as_percent_of_their_mean_size": 9.1}}}]}